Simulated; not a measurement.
{"formula": "NaBa4Sb3O12", "space_group": "Im-3m", "property": "point defect", "of": {"defect": "La on Ba's site"}, "method": {"name": "DD-RSH-CAM supercell at one k-point, with the atoms held where r²SCAN left them after a search in PBEsol, and corrected for its size", "program": "VASP 6.6.1, with our DFT code for the band gap and the permittivities, and pydefect 0.10.1 for the correction", "known_error": "Seventeen donors' levels were 0.19 eV from measured ones on average, but the six deeper than 0.1 eV were 0.4 off and the worst 1.7."}, "notes": ["Charges from +1 to −1 were calculated, in a supercell of 80 atoms whose images lie 11.7 Å apart. There, at one mean-value k-point, away from Γ, VASP relaxed ten defect structures with PBEsol, and then, with r²SCAN, the best at each charge that the defect held. A relaxation stops, often at its first step in the second functional, once it is predicted to gain under 4 meV more in the first or 8 meV in the second, and that gain is counted. One that runs out of steps may have up to 50 meV left. The size correction (after Kumagai and Oba) uses a static permittivity of 23.", "Only the nearest neighbours are listed, so longer bonds may be left out.", "The remaining notes are on the crystal's structure and ground state.", "The gap in r²SCAN is typically 20 to 30% too narrow, by our tests."], "caution": "Some of these results are doubtful; see the notes after them.", "structure": {"cell": {"a": 8.3}, "sites": [["Na", "2a", 0, 0, 0], ["Ba", "8c", 0.25, 0.25, 0.25], ["Sb", "6b", 0, 0.5, 0.5], ["O", "12d", 0.25, 0, 0.5], ["O", "12e", 0.2724, 0, 0]], "relaxed_in": "r²SCAN", "starting_structure": "a measured one from the Crystallography Open Database"}, "values": {"host_band_gap_eV": 5.06, "stable_charges": [1, 0], "further_charges_may_be_stable": true, "transition_levels": [{"charges": "+1/0", "above_valence_band_eV": 5.06, "below_conduction_band_eV": 0.0, "kind": "shallow donor"}]}, "ground_state": {"method": "r²SCAN", "program": "our DFT code", "energy_above_hull_meV_per_atom": 0, "magnetic_order": "none"}, "notes_on_the_results": {"notes": ["VASP then ran DD-RSH-CAM on two of the defect's structures and on the perfect cell, with the atoms held. Those are the states that were stable in r²SCAN or might become so, with any other spin that lay lowest in PBEsol but that neither of the two could hold, and the hybrid hasn't tested any other charge. The valence-band top is the perfect cell's highest level, moved by r²SCAN's step from its k-point to the true top, and the gap of 5.1 eV is DD-RSH-CAM's by our DFT code. These values leave out spin–orbit coupling, which hardly changes the ground state's gap. DD-RSH-CAM's share of exact exchange falls from 100% at short range to 25% at long range, which is the inverse of the crystal's electronic permittivity, and is half way between at 0.3 Å.", "As the Fermi level rises through the gap, the defect's charge goes from +1 to 0. (+1/0) is shallow: no deeper state of its electron was found, and a hydrogen-like model with a calculated band mass of 0.37 free-electron masses binds it by under 0.01 eV. No negative state was found to be stable in the gap.", "Counting from the valence-band top, the study from r²SCAN's energies, in HSE06's gap of 3.6 eV, has (+1/0) shallow, under 0.01 eV from the conduction-band bottom by a hydrogen-like model.", "At a charge of +1, it has 12 O at 2.74 to 2.86 Å, where Ba had 12 O at 2.94 Å.", "In DD-RSH-CAM some of the charge is in a band at a charge of 0, so that state is left out.", "Where La has a partly filled d or f shell, its levels are less sure, since its structures and spins come from semilocal functionals, and a hybrid too can misplace such a shell. At a charge of −1 the extra electrons spread widely from each of the search's usual starting structures that settled in PBEsol, whose conduction band lies too low. So four distorted starting structures were relaxed again at a k-point where that band lies 0.58 eV higher. None gave a settled structure with those electrons localised in the gap. A DX centre isn't ruled out.", "These further numbers aren't settled. A state at a charge of 0 isn't counted, since some of the charge is in a band. If it is counted, then by DD-RSH-CAM's own states, at +1 and 0, (+1/0) lies 0.19 eV inside the conduction band. The energy of so spread an electron depends on the cell. At its one k-point, the perfect crystal's lowest empty level lies 0.49 eV above the conduction-band bottom, and the electron gains up to 0.43 eV by exchange with itself.", "A shallow level's depth isn't the hybrid's own, since the model takes its mass and permittivity from the study in r²SCAN. In our tests on nine oxides of Zn, Cd or main-group metals, DD-RSH-CAM's gap was always wider than the measured one, by 0.7 eV on average. So this gap may be too wide, and levels may lie nearer one edge or both than is given."]}, "run_times": {"this_property": ["Our DFT code, r²SCAN DFPT permittivity and Born charges with their ground state (20 atoms, 4×4×4 k-mesh, further k-points of its own for the field's response): 15 s on 16 vCPUs (AMD EPYC).", "Our DFT code, RPA@r²SCAN dielectric matrix at one q-point with its ground state (20 atoms, 2 k-points, 1,193 empty bands, 150 eV screening cutoff): 39 s on 16 vCPUs (Intel Xeon).", "Our DFT code, DD-RSH-CAM single point (20 atoms, 32 k-points): 66 s on 16 vCPUs (Intel Xeon).", "Our DFT code, r²SCAN single point (20 atoms, 32 k-points): 13 s on 4 vCPUs (Intel Xeon).", "Our DFT code, HSE06 single point (20 atoms, 32 k-points): 36 s on 16 vCPUs (Intel Xeon).", "Our DFT code, r²SCAN single point with band energies (20 atoms, 4×4×4 k-mesh, bands at 4 k-points): 13 s on 4 vCPUs (Intel Xeon).", "Our DFT code, r²SCAN DFPT Γ-point phonons, permittivity and Born charges with their ground state (20 atoms, 4×4×4 k-mesh, further k-points of its own for the field's response): 60 s on 16 vCPUs (Intel Xeon).", "pydefect, finite-size charge corrections, 11 runs: 2 to 3 s each on 4 vCPUs, summing to 23 s.", "Its runs, timed or not, include those on the perfect crystal, and the semilocal search for the defect's structures."]}}